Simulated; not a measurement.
{"material": "amorphous Ge₇₉Bi₂₁ oxide", "nominal_atomic_percent": {"Bi": 7.25, "Ge": 27.29, "O": 65.46}, "how_its_cells_were_made": "The learned potential PET-MAD-S 1.6 cooled 6 melts of about 100 atoms (starting temperature 3300 to 3600 K) at 74 to 80 K/ps, with its pressure corrected to DFT's, to 45% of their starting temperature, and then to 300 K in a few ps. VASP, in r²SCAN+rVV10 without spin, then relaxed each glass's atoms and volume at 0 K. Springs kept the hot anions from pairing. So fast a quench leaves more disorder than a real glass has, and the composition may really crystallise or unmix.", "cell": "Number 1 of 6. One cell's values scatter about the glass's.", "atoms_in_the_cell": {"Bi": 8, "Ge": 27, "O": 66}, "structure": {"method": "A learned potential's quench, last relaxed in r²SCAN+rVV10 by our DFT code.", "cubic_cell_side_angstrom": 11.689, "positions_angstrom": {"Bi": [[6.77, 11.36, 2.65], [8.9, 4.62, 4.0], [10.1, 1.04, 4.81], [1.64, 11.14, 10.7], [6.53, 2.07, 4.91], [5.26, 5.32, 9.62], [0.25, 7.06, 4.97], [4.53, 1.89, 0.5]], "Ge": [[4.09, 3.35, 6.96], [5.74, 9.69, 5.53], [5.24, 10.01, 8.71], [0.79, 4.67, 2.59], [9.55, 0.71, 8.04], [7.54, 11.4, 10.6], [0.73, 7.51, 8.79], [10.88, 11.62, 1.16], [10.09, 9.39, 7.75], [4.81, 9.17, 0.96], [8.04, 8.84, 0.84], [7.37, 4.69, 6.99], [9.87, 9.57, 3.21], [3.74, 7.84, 3.94], [10.71, 2.83, 10.05], [9.77, 7.83, 10.22], [5.58, 5.26, 3.26], [1.47, 4.15, 11.46], [8.5, 2.0, 0.64], [6.93, 4.59, 0.66], [8.82, 5.1, 9.69], [3.34, 3.35, 3.68], [1.57, 1.75, 1.77], [2.43, 5.1, 8.34], [3.63, 7.79, 10.02], [3.63, 1.01, 8.88], [8.01, 7.54, 5.88]], "O": [[8.37, 8.84, 2.57], [5.07, 10.84, 1.45], [6.38, 8.43, 0.56], [4.15, 6.44, 11.04], [4.22, 8.26, 2.33], [10.99, 8.76, 4.22], [6.73, 4.39, 4.29], [4.54, 4.04, 2.57], [10.74, 1.87, 8.61], [8.0, 5.36, 11.21], [4.26, 3.04, 5.12], [2.6, 3.16, 0.7], [10.63, 9.98, 1.67], [8.4, 10.41, 0.09], [0.34, 2.99, 2.31], [1.67, 4.94, 9.96], [2.07, 8.42, 9.42], [6.61, 5.78, 1.92], [3.76, 10.92, 8.69], [8.85, 8.85, 6.69], [0.99, 5.35, 0.97], [6.15, 10.55, 10.1], [9.17, 2.54, 10.83], [8.7, 4.09, 6.05], [11.31, 0.06, 11.18], [11.3, 5.6, 3.47], [10.56, 11.05, 7.51], [3.67, 9.12, 11.33], [5.81, 3.9, 6.95], [4.72, 6.38, 4.26], [1.03, 6.13, 7.78], [4.14, 9.04, 5.17], [3.86, 3.85, 8.83], [2.11, 4.59, 3.76], [7.12, 1.04, 0.06], [8.94, 6.75, 9.12], [6.02, 1.58, 2.93], [0.32, 2.82, 11.19], [10.46, 4.52, 9.65], [11.44, 7.38, 10.24], [0.44, 0.46, 2.27], [5.01, 8.35, 9.06], [8.31, 0.34, 9.2], [1.96, 1.08, 9.39], [7.77, 4.19, 8.65], [9.18, 7.73, 0.15], [11.56, 8.46, 7.55], [8.59, 2.19, 4.02], [4.72, 1.44, 10.16], [6.83, 8.45, 4.97], [7.91, 3.37, 1.51], [2.56, 4.24, 6.78], [4.07, 1.62, 7.31], [6.08, 10.16, 7.18], [8.83, 1.16, 6.53], [3.62, 6.41, 8.53], [2.46, 0.66, 0.58], [2.81, 1.82, 3.04], [9.51, 0.98, 1.6], [9.55, 9.37, 9.43], [6.01, 11.17, 4.64], [7.11, 6.43, 6.93], [5.6, 3.9, 11.48], [2.04, 7.56, 4.0], [9.23, 10.98, 4.05], [9.07, 6.65, 4.85]]}}, "density": {"method": "The volume that VASP's r²SCAN+rVV10 gave after the learned potential's quench.", "known_error": "It was 4% from the measured density (root mean square) in 45 oxide glasses and dense films.", "g_per_cm3": 4.88}, "thermal_conductivity": {"method": "Calculated by the harmonic theory of Allen and Feldman, in r²SCAN+rVV10 without spin, by our plane-wave PAW DFT code. That relaxed the cell's atoms again at its volume, to 0.003 eV/Å, and found its force constants by perturbation theory, at 500 eV and Γ. They were interpolated to 4×4×4 wavevectors, with the long-ranged forces of the Born charges. A mode's diffusivity sums its couplings to the others by the heat flux, and we gave that sum's delta function a Gaussian's standard deviation of 1 meV, which is four spacings of the lower half of the modes. The modes have Bose–Einstein statistics, and the structure is frozen at every temperature. Anharmonicity, the long free paths of sound waves, any electrons' heat and a film's interfaces are left out.", "known_error": "It usually reads low, and it failed its check on films. For about 55 bulk oxide glasses at room temperature, it gave a median 0.8 of the measured value, and 0.65 to 1.1 for eight in ten. About a quarter of those were measured as diffusivities, which we multiplied by our own heat capacities. For 19 oxide and nitride films the median was 0.8 too, but that range was 0.5 to 1.6, and it predicted the changes between one laboratory's films no better than assuming none. In–Zn and In–Ga–Zn oxides read 0.45 to 0.75, and no oxide of Hf or Zr could be checked. Other temperatures are nearly unchecked, and the cold values can be much lower still, as Si₃N₄'s was at 100 K.", "at_300_k_w_per_m_k": 0.464, "along_x_y_and_z_at_300_k_w_per_m_k": [0.453, 0.499, 0.44], "by_temperature_w_per_m_k": {"100 K": 0.286, "150 K": 0.36, "200 K": 0.407, "250 K": 0.44, "300 K": 0.464, "400 K": 0.496, "500 K": 0.515, "600 K": 0.528}}, "dielectric_response": {"method": "Perturbation theory in r²SCAN+rVV10 by our DFT code, on a shifted 2×2×2 mesh, with the ions' part from the harmonic modes at Γ. One soft mode can dominate that part in a cell.", "known_error": "These weren't themselves checked against measurements. In 356 oxide cells both constants were a median 2% above those of a method in VASP, whose static constant erred by about 25% against measured oxides. That one was 1.6 to 1.8 times too high for five of nine films with much La or Zr, and only 0.4 to 0.6 of the four highest measured constants, those of Nb₂O₅, SrTa₂O₆, LaLuO₃ and a bismuth borate.", "electronic_dielectric_constant": 3.15, "static_dielectric_constant": 8.86, "mean_born_charges_e": {"Bi": 3.57, "Ge": 3.42, "O": -1.83}}, "run_times": ["r²SCAN+rVV10 relaxation, perturbation theory with a field and Allen–Feldman sums in our DFT code (101 atoms): 800 s on 16 vCPUs (AMD EPYC)."]}